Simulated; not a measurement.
{"formula": "C15H18ClNO", "space_group": "P-1", "property": "Bader charges", "method": {"name": "r²SCAN+rVV10, with Bader's analysis of the density", "program": "our DFT code", "known_error": "In our tests on over 100 crystals, our DFT code's and VASP's mean charges of an element differed by 0.01 e in the median, and by about 0.3 e at most, in perchlorates, where our DFT code's match a calculation with all the electrons."}, "notes": ["Sites are numbered by element in the order of the structure's list, and are given only where an element's atoms differ by 0.05 e or more.", "A Bader charge is not an oxidation state: in a salt it's usually smaller, and in an alloy it also counts how the atoms share the space.", "Our own script averages the atoms' charges, and gives any maximum of the density on a bond between two like atoms of a non-metal or metalloid to those atoms.", "The remaining notes are on the crystal's structure and ground state.", "In a crystal of molecules, the gap in r²SCAN+rVV10 was typically 35 to 45% narrower than by G₀W₀ in our tests."], "structure": {"cell": {"a": 5.232, "b": 9.199, "c": 13.427, "alpha": 94.31, "beta": 94.68, "gamma": 97.63}, "sites": [["C", "2i", -0.0006, 0.325, 0.0481], ["C", "2i", 0.0152, 0.7826, 0.1262], ["C", "2i", 0.039, 0.1146, 0.7896], ["C", "2i", 0.0616, 0.3123, 0.6756], ["C", "2i", 0.0827, 0.572, 0.6731], ["C", "2i", 0.0933, 0.2285, 0.9683], ["C", "2i", 0.1378, 0.4455, 0.3939], ["C", "2i", 0.1582, 0.7091, 0.3934], ["C", "2i", 0.153, 0.9746, 0.3772], ["C", "2i", 0.1876, 0.4535, 0.7111], ["C", "2i", 0.2094, 0.9752, 0.2671], ["C", "2i", 0.2567, 0.5864, 0.4266], ["C", "2i", 0.2807, 0.862, 0.4328], ["C", "2i", 0.3046, 0.1446, 1.0043], ["C", "2i", 0.4233, 0.4733, 0.7842], ["H", "2i", 0.0625, 0.7392, 0.8905], ["H", "2i", 0.1669, 0.0382, 0.816], ["H", "2i", 0.1627, 0.6224, 0.9808], ["H", "2i", 0.1685, 0.7167, 0.1435], ["H", "2i", 0.1542, 0.4108, 0.0817], ["H", "2i", 0.2096, 0.3493, 0.4211], ["H", "2i", 0.187, 0.0834, 0.4184], ["H", "2i", 0.2246, 0.0496, 0.0423], ["H", "2i", 0.2385, 0.0863, 0.243], ["H", "2i", 0.2574, 0.8786, 0.513], ["H", "2i", 0.4125, 0.1046, 0.9444], ["H", "2i", 0.3706, 0.4862, 0.8613], ["H", "2i", 0.3812, 0.923, 0.2543], ["H", "2i", 0.4273, 0.6022, 0.4798], ["H", "2i", 0.4418, 0.2136, 0.0599], ["H", "2i", 0.4439, 0.4297, 0.2287], ["H", "2i", 0.4883, 0.8756, 0.4246], ["H", "2i", 0.5212, 0.3762, 0.7771], ["O", "2i", 0.1248, 0.0724, 0.6283], ["N", "2i", 0.1736, 0.1873, 0.7085], ["Cl", "2i", 0.2388, 0.7515, 0.7049]], "relaxed_in": "r²SCAN+rVV10", "starting_structure": "a measured one from the Crystallography Open Database"}, "values": {"mean_charges_e": {"C": 0.06, "H": 0.03, "O": -0.74, "N": -0.56, "Cl": -0.27}, "charges_of_unlike_sites_e": {"C1": -0.02, "C2": -0.05, "C3": 0.32, "C4": 0.3, "C5": 0.02, "C6": -0.03, "C7": 0.02, "C8": -0.01, "C9": 0.44, "C10": 0.04, "C11": -0.02, "C12": -0.01, "C13": 0.0, "C14": -0.03, "C15": -0.01, "H1": 0.03, "H2": 0.02, "H3": 0.01, "H4": 0.02, "H5": 0.02, "H6": 0.05, "H7": 0.04, "H8": 0.03, "H9": 0.03, "H10": 0.05, "H11": 0.02, "H12": 0.02, "H13": 0.04, "H14": 0.04, "H15": 0.02, "H16": 0.03, "H17": 0.07, "H18": 0.05}, "mean_basin_volumes_Å3": {"C": 9.4, "H": 6.8, "O": 12.3, "N": 10.3, "Cl": 29.6}}, "ground_state": {"method": "r²SCAN+rVV10", "program": "our DFT code", "energy_above_hull_meV_per_atom": 235, "magnetic_order": "none"}, "run_times": {"this_property": ["Our DFT code, r²SCAN+rVV10 single point with Bader charges (72 atoms, 72 k-points): 51 s on 16 vCPUs (Intel Xeon)."]}}